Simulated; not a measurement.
{"material": "amorphous C₅₀Si₅₀ at 2.539 g/cm³", "family": "covalent amorphous films", "design": {"base": "Si", "second": "C", "second_percent": 50, "third": null, "third_percent": 0, "fourth": null, "fourth_percent": 0, "packing": 98}, "nominal_atomic_percent": {"C": 50.0, "Si": 50.0}, "method": "One cell of this glass, which learned potentials quenched from the melt and DFT then relaxed. One cell's values scatter about the glass's. Springs hindered gas molecules from forming while it was hot, and where there is Si they also hinder any O from bonding to C or H. The density is an input. So fast a quench leaves far more dangling bonds than a real film has, and the composition may really crystallise or unmix. VASP then calculated the cells in r²SCAN+rVV10 at one k-point, without spin. A cell counts as relaxed if no force is over 0.15 eV/Å. A learned potential proposes how the ions follow a strain or a field, and directions in which it slides are pinned. That can leave one cell's modulus a fifth too high. The moduli are Voigt's averages, an upper bound. Neighbours are counted within 0.4 Å of the sum of their covalent radii but not across four-membered rings, and their means are over the atoms other than hydrogen. The mean bond length averages each kind of bond's median, and leaves out bonds to hydrogen. The formation energy is from the elements' crystals and molecules, whose runs had their own cutoff and k-meshes, with no correction. The electrons' responses are plain r²SCAN's. The spectrum is of independent electrons on a finer mesh, with the empty bands raised by HSE06's shift. The index is at 633 nm, from ε∞ in a finite field, with that spectrum's dispersion. A defect's absorption can pull a cell's index below √ε∞.", "check_against_measurements": {"summary": "Against measurements on deposited films, at their measured densities, this method's mean error, and its root-mean-square error in a change, were: Young's modulus 15% high and 31% (9 cases, and 4 with no value); index 31% high and 76% (10 cases, and 7 with no value); dielectric constant κ 4% low and 23% (13 cases, and 1 with no value). Over amorphous materials of all sorts, they were 1% high and 2% for 50 bond lengths, and 1% high and 13% for 53 coordination numbers. The index did no better than predicting no change. No formation energy or thermal conductivity was compared.", "properties": {"Young's modulus": {"bar": "missed, with an error in a change of 31%, against a bar of 22% and 143% for predicting no change", "least_change_taken_as_resolved": "37%"}, "dielectric constant κ": {"bar": "missed, with an error in a change of 23%, against a bar of 15% and 40% for predicting no change", "least_change_taken_as_resolved": "27%"}, "mean bond length": {"bar": "missed, with an error in a change of 2.7% among films, against a bar of 2% and 22% for predicting no change", "least_change_taken_as_resolved": "4%"}, "mean coordination number": {"bar": "missed, with an error in a change of 13% (15% among films), against a bar of 10% and 69% for predicting no change", "least_change_taken_as_resolved": "17%"}}, "failed": {"refractive index": "an error in a change of 76%, against a bar of 3.5% and 18% for predicting no change"}}, "atoms_in_the_cell": {"C": 50, "Si": 50}, "density_g_per_cm3": 2.539, "youngs_modulus_gpa": 234.538, "mean_coordination": 3.78, "mean_bond_length_angstrom": 1.936, "formation_energy_ev_per_atom": 0.23, "pressure_gpa": -13.437, "static_dielectric_constant": 11.973, "refractive_index": 2.949, "bulk_modulus_gpa": 107.302, "shear_modulus_gpa": 103.257, "electronic_dielectric_constant": 7.309, "hse06_gap_between_levels_at_gamma_ev": 1.724, "failures": [], "structure_from_the_learned_potential": {"cubic_cell_side_angstrom": 10.945, "positions_angstrom": {"C": [[10.766, 8.782, 5.475], [6.498, 1.389, 7.613], [4.662, 8.648, 2.626], [6.846, 6.475, 2.44], [6.736, 4.766, 7.064], [7.729, 7.363, 5.55], [0.818, 6.322, 0.862], [8.492, 4.403, 4.319], [6.317, 3.425, 1.938], [2.281, 1.084, 10.356], [3.274, 2.635, 2.103], [2.407, 7.622, 6.715], [5.821, 9.986, 5.457], [0.421, 1.839, 2.4], [1.917, 7.663, 3.514], [2.746, 4.145, 10.315], [3.826, 5.628, 2.007], [8.403, 1.084, 1.452], [8.693, 6.969, 0.221], [10.31, 2.353, 10.819], [8.803, 10.403, 6.281], [5.484, 0.333, 2.456], [1.511, 2.761, 7.714], [2.196, 9.235, 0.847], [10.624, 9.824, 2.623], [2.523, 10.781, 3.41], [9.188, 4.398, 1.389], [4.729, 6.641, 4.926], [9.031, 2.52, 6.958], [4.989, 2.383, 10.301], [1.022, 4.709, 3.467], [9.812, 6.862, 3.281], [10.153, 5.263, 6.303], [4.008, 5.045, 7.625], [4.304, 10.382, 9.029], [0.766, 10.5, 7.525], [7.689, 1.388, 4.217], [10.937, 8.933, 10.295], [3.825, 0.425, 7.885], [7.829, 3.116, 9.803], [5.316, 7.529, 7.909], [7.68, 9.423, 3.382], [9.628, 7.912, 8.092], [4.638, 3.4, 4.658], [10.621, 4.881, 9.121], [2.646, 6.763, 9.763], [5.77, 5.475, 10.389], [9.047, 0.159, 9.141], [5.993, 8.563, 10.881], [4.526, 2.026, 4.817]], "Si": [[0.708, 1.242, 0.426], [5.081, 0.702, 6.348], [7.404, 3.093, 7.873], [2.031, 1.032, 8.227], [6.858, 6.94, 0.467], [9.443, 3.959, 10.412], [1.589, 3.168, 2.792], [9.92, 6.191, 1.436], [10.658, 10.701, 5.762], [1.293, 5.333, 10.218], [8.49, 2.693, 5.108], [7.605, 10.63, 4.934], [4.536, 3.878, 2.677], [1.522, 7.836, 10.82], [3.425, 6.868, 8.026], [3.314, 2.501, 0.097], [8.138, 5.486, 5.935], [2.841, 3.827, 8.44], [5.036, 6.819, 2.942], [10.242, 6.194, 7.854], [5.211, 1.211, 8.98], [5.715, 5.694, 8.437], [1.119, 8.819, 6.75], [3.317, 10.469, 10.737], [8.014, 7.543, 3.597], [2.842, 9.129, 2.648], [9.084, 8.52, 6.393], [8.752, 1.41, 10.438], [6.869, 1.611, 2.477], [9.454, 7.946, 9.951], [6.263, 3.581, 10.839], [5.141, 9.774, 1.103], [8.344, 0.723, 7.571], [3.852, 1.088, 3.167], [7.63, 4.666, 2.531], [2.924, 7.247, 5.056], [0.751, 0.296, 3.451], [4.974, 4.836, 5.949], [10.73, 3.57, 7.484], [5.757, 9.803, 3.553], [5.374, 8.862, 9.234], [10.303, 5.253, 4.296], [8.862, 10.463, 2.438], [3.891, 5.59, 10.93], [0.069, 8.238, 3.713], [5.87, 7.962, 6.038], [1.923, 6.028, 2.472], [10.443, 10.011, 8.855], [0.446, 9.941, 0.872], [9.779, 2.541, 1.662]]}}, "structure_relaxed_by_dft": {"cubic_cell_side_angstrom": 10.945, "positions_angstrom": {"C": [[10.755, 8.771, 5.481], [6.496, 1.38, 7.618], [4.669, 8.655, 2.624], [6.842, 6.483, 2.436], [6.743, 4.766, 7.064], [7.726, 7.357, 5.533], [0.822, 6.331, 0.853], [8.491, 4.404, 4.308], [6.308, 3.431, 1.929], [2.276, 1.061, 10.353], [3.269, 2.628, 2.09], [2.383, 7.592, 6.717], [5.826, 9.984, 5.462], [0.419, 1.838, 2.405], [1.918, 7.667, 3.5], [2.751, 4.128, 10.309], [3.829, 5.626, 1.987], [8.398, 1.115, 1.464], [8.711, 7.009, 0.227], [10.315, 2.367, 10.833], [8.796, 10.402, 6.3], [5.475, 0.333, 2.447], [1.515, 2.759, 7.717], [2.2, 9.233, 0.861], [10.623, 9.831, 2.623], [2.518, 10.786, 3.424], [9.181, 4.413, 1.388], [4.723, 6.651, 4.922], [9.044, 2.508, 6.962], [4.994, 2.374, 10.301], [1.038, 4.711, 3.469], [9.818, 6.86, 3.282], [10.166, 5.231, 6.287], [4.009, 5.035, 7.626], [4.336, 10.401, 9.044], [0.76, 10.499, 7.522], [7.686, 1.392, 4.219], [0.009, 8.937, 10.278], [3.824, 0.452, 7.84], [7.829, 3.121, 9.798], [5.318, 7.527, 7.906], [7.688, 9.433, 3.373], [9.509, 7.782, 8.078], [4.653, 3.407, 4.652], [10.621, 4.857, 9.118], [2.639, 6.752, 9.758], [5.787, 5.476, 10.39], [9.035, 0.161, 9.178], [6.01, 8.578, 10.87], [4.542, 2.03, 4.809]], "Si": [[0.709, 1.259, 0.436], [5.076, 0.697, 6.343], [7.386, 3.083, 7.877], [2.045, 1.026, 8.218], [6.865, 6.944, 0.458], [9.45, 3.957, 10.401], [1.598, 3.163, 2.79], [9.927, 6.211, 1.436], [10.634, 10.683, 5.78], [1.294, 5.328, 10.224], [8.493, 2.694, 5.111], [7.6, 10.622, 4.942], [4.541, 3.876, 2.655], [1.534, 7.843, 10.817], [3.429, 6.857, 8.025], [3.323, 2.483, 0.091], [8.143, 5.49, 5.928], [2.857, 3.82, 8.437], [5.032, 6.824, 2.934], [10.199, 6.143, 7.846], [5.185, 1.182, 8.977], [5.724, 5.694, 8.439], [1.089, 8.792, 6.773], [3.32, 10.46, 10.747], [8.02, 7.55, 3.589], [2.844, 9.137, 2.66], [9.077, 8.505, 6.401], [8.739, 1.428, 10.464], [6.856, 1.626, 2.484], [9.444, 7.969, 9.909], [6.259, 3.578, 10.83], [5.155, 9.78, 1.105], [8.34, 0.732, 7.58], [3.85, 1.087, 3.165], [7.615, 4.677, 2.519], [2.913, 7.243, 5.051], [0.75, 0.295, 3.481], [4.977, 4.844, 5.949], [10.735, 3.548, 7.481], [5.755, 9.812, 3.556], [5.366, 8.855, 9.227], [10.305, 5.249, 4.293], [8.865, 10.485, 2.443], [3.901, 5.582, 10.922], [0.069, 8.239, 3.711], [5.877, 7.959, 6.03], [1.934, 6.027, 2.456], [10.533, 10.175, 8.953], [0.449, 9.94, 0.882], [9.77, 2.555, 1.674]]}}, "run_times": ["melt and quenches on learned NEPs in LAMMPS, and an anneal on PET-MAD-S 1.6, 6 runs (100 atoms): 2,349 to 5,403 s each on 4 vCPUs (AMD EPYC, Intel Xeon).", "r²SCAN+rVV10 relaxation in VASP, 6 runs (100 atoms): 251 to 962 s each on 16 vCPUs (AMD EPYC, Intel Xeon).", "r²SCAN response to a field in VASP, 4 runs (100 atoms): 563 to 1,937 s each on 16 vCPUs (AMD EPYC, Intel Xeon).", "r²SCAN+rVV10 force constants in VASP, 4 runs (100 atoms): 459 to 807 s each on 16 vCPUs (AMD EPYC, Intel Xeon).", "r²SCAN+rVV10 elastic constants in VASP, 6 runs (100 atoms): 517 to 1,372 s each on 16 vCPUs (AMD EPYC, Intel Xeon).", "HSE06 levels in VASP, 4 runs (100 atoms): 65 to 117 s each on 16 vCPUs (AMD EPYC, Intel Xeon).", "r²SCAN optical spectrum in VASP, 4 runs (100 atoms): 262 to 390 s each on 16 vCPUs (AMD EPYC, Intel Xeon)."]}